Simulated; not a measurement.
{"formula": "TiP4O12", "space_group": "Pbcn", "property": "effective masses", "method": {"name": "r²SCAN without spin–orbit coupling or phonons, as the bare bands' conductivity masses, averaged over each edge's carriers at 300 K", "program": "The DFT code and BoltzTraP2 26.3.1"}, "notes": ["A carrier's mass is the harmonic mean over directions.", "The distance to the next band is the least at one k-point, among the states within 0.1 eV of the edge.", "A density-of-states mass gives the effective density of states at 300 K, and can lie under the conductivity mass where a band isn't parabolic.", "Values are capped at 50 mₑ. A heavier mass is only rough, and the interpolation's noise can make it far too light.", "Coordinates of k are in the reciprocal axes of the conventional cell.", "The remaining notes are on the crystal's structure and ground state.", "In a wide-gap oxide of Ti, V, Nb, Ta, Mo or W, the gap in r²SCAN is typically 0 to 15% below the measured edge of absorption, by our tests."], "caution": "Some of these results are doubtful; see the notes after them.", "values": {"electron_mass_mₑ": 18, "electron_masses_by_direction_mₑ": {"along c": 12, "along a": 16, "along b": 41}, "electron_density_of_states_mass_mₑ": 9.2, "effective_density_of_conduction_states_at_300_K_per_cm3": 7e+20, "conduction_bottom_at": "Γ", "distance_to_the_next_conduction_band_eV": 0.0, "hole_mass_mₑ": "over 50", "hole_masses_by_direction_mₑ": {"along c": 44, "along a": "over 50", "along b": "over 50"}, "hole_density_of_states_mass_mₑ": 30, "effective_density_of_valence_states_at_300_K_per_cm3": 4.2e+21, "valence_top_at": "zone-boundary point k = (0.5, 0.5, 0)", "distance_to_the_next_valence_band_eV": 0.0}, "structure": {"cell": {"a": 13.041, "b": 7.977, "c": 9.082}, "sites": [["Ti", "4c", 0, 0.1642, 0.25], ["P", "8d", 0.1507, 0.3275, 0.0039], ["P", "8d", 0.1454, 0.0407, 0.5183], ["O", "8d", 0.0669, 0.0231, 0.6379], ["O", "8d", 0.0736, 0.3123, 0.1299], ["O", "8d", 0.1141, 0.1474, 0.3894], ["O", "8d", 0.1291, 0.4309, 0.8765], ["O", "8d", 0.1778, 0.137, 0.9582], ["O", "8d", 0.2448, 0.119, 0.5883]], "relaxed_in": "r²SCAN", "starting_structure": "a calculated one from the Materials Project"}, "ground_state": {"method": "r²SCAN", "program": "dft", "energy_above_hull_meV_per_atom": 18, "magnetic_order": "none"}, "notes_on_the_results": {"notes": ["Holes, whose edge lies at the zone-boundary point k = (0.5, 0.5, 0): 43.9 mₑ along c, 62 along a and 98 along b, with a harmonic mean of 61. Their density-of-states mass, with all bands and valleys, is 30.4 mₑ. Two bands meet at the edge, to within 5 meV.", "HSE06 puts the valence top near k = (0, 0, 0.28), so the holes' masses may differ from these.", "The interpolation failed our checks on a uniform k-mesh of 72 points, so these masses are from one of 180, with any finer points near the band edges."], "on_the_method": {"known_error": "We have no test on bands as narrow as its electrons' and holes', whose masses depend strongly on the functional, and whose real carriers often hop as small polarons."}}, "run_times": {"this_property": ["r²SCAN single point with band energies, 10 runs (68 atoms, 12 k-points): from 9 s (bands at 1 k-point) to 2.7 min (bands at 320 k-points) on 16 vCPUs (AMD EPYC), summing to 15 min.", "BoltzTraP2, band interpolation and Boltzmann transport, 2 runs (68 atoms, 28 bands): 4 s (62 irreducible k-points) and 7 s (373 irreducible k-points) on 4 vCPUs (AMD EPYC).", "Together these used 3.9 vCPU-hours."]}}